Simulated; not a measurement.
{"series": "On β-ZrF₄(100) with one added ZrF₄ unit, one Zr atom takes one Cl after another", "what_changes": "their number", "about": "These values are gathered from the members' own records, and the series may have further members that aren't given here. A pair of members is compared in the methods that have both. The methods disagree on it if two put it in opposite orders, each by more than any stated margin, and it's otherwise too close to tell if one is within that margin. Signs are counted likewise. A percentage is null where the mean size is within the margin. Agreement between methods doesn't show that they're right.", "quantities": [{"quantity": "the energy to take up the last ligand from its acid, in eV", "methods_and_checks": ["A model of a step in thermal atomic layer etching. Materials and reagents are varied systematically, so this pair needn't be a known or workable etch. Each value is the energy of its equation's right side less the left, so a large positive one is a very unfavourable step. What isn't in square brackets is a gas. Each gas is the one written molecule, though some would condense or form dimers, as those of Al and Ga do strongly. Plane-wave PAW DFT, with no zero-point terms. Learned potentials proposed the structures, r²SCAN+rVV10 converged them, and any other method is a single point on those. RPBE has no dispersion term, so can put a state that dispersion binds, as it does a large adsorbed molecule, far too high. This sort missed our check against the temperatures at which chlorosilanes and TiCl₄ begin to etch fluoride powders, which tests only an order. Over 17 cases, the energy of an atom's whole removal from one flat face in r²SCAN+rVV10 put 28 of 38 like pairs (74%) in the measured order, where the mark was 75% and chance gives 50%. Those cases rest on seven slabs, and no other ligand or sort of surface was tested. With two or more ligands on the atom, one search alone can miss a far lower form. "], "members": [{"member": "1", "note": "[surface] + HCl → [Zr with 1 Cl] + HF. It starts from a rebuilt surface, 0.06 eV below the prepared one in r²SCAN+rVV10, in which the Zr atom has 6 F as neighbours. HSE06-D3(BJ), rev-vdW-DF2 and above all RPBE put the prepared surface below the rebuilt one, which shifts their values wherever only one side is rebuilt.", "r²SCAN+rVV10": 0.25, "rev-vdW-DF2": 0.28, "RPBE": 0.33, "ωB97M-V": 0.28}, {"member": "2", "note": "[Zr with 1 Cl] + HCl → [Zr with 2 Cl] + HF. It starts from a rebuilt surface, 0.06 eV below the prepared one in r²SCAN+rVV10, in which the Zr atom has 6 F as neighbours. HSE06-D3(BJ), rev-vdW-DF2 and above all RPBE put the prepared surface below the rebuilt one, which shifts their values wherever only one side is rebuilt.", "r²SCAN+rVV10": 0.37, "ωB97M-V": 0.38}, {"member": "3", "note": "[Zr with 2 Cl] + HCl → [Zr with 3 Cl] + HF. It starts from a rebuilt surface, 0.06 eV below the prepared one in r²SCAN+rVV10, in which the Zr atom has 6 F as neighbours. HSE06-D3(BJ), rev-vdW-DF2 and above all RPBE put the prepared surface below the rebuilt one, which shifts their values wherever only one side is rebuilt.", "HSE06-D3(BJ)": 0.14, "rev-vdW-DF2": 0.25, "RPBE": 0.31}, {"member": "4", "note": "[Zr with 3 Cl] + HCl → [Zr with 4 Cl] + HF. It starts from a rebuilt surface, 0.06 eV below the prepared one in r²SCAN+rVV10, in which the Zr atom has 6 F as neighbours. HSE06-D3(BJ), rev-vdW-DF2 and above all RPBE put the prepared surface below the rebuilt one, which shifts their values wherever only one side is rebuilt. With 4 Cl, the Zr atom has moved 2.0 Å from its place in the rebuilt surface. With 4 Cl, a ligand is mainly bonded to a neighbouring Zr atom.", "r²SCAN+rVV10": 0.42}]}, {"quantity": "the energy for the atom to leave with its ligands, in eV", "methods_and_checks": ["A model of a step in thermal atomic layer etching. Materials and reagents are varied systematically, so this pair needn't be a known or workable etch. Each value is the energy of its equation's right side less the left, so a large positive one is a very unfavourable step. What isn't in square brackets is a gas. Each gas is the one written molecule, though some would condense or form dimers, as those of Al and Ga do strongly. Plane-wave PAW DFT, with no zero-point terms. Learned potentials proposed the structures, r²SCAN+rVV10 converged them, and any other method is a single point on those. RPBE has no dispersion term, so can put a state that dispersion binds, as it does a large adsorbed molecule, far too high. This sort missed our check against the temperatures at which chlorosilanes and TiCl₄ begin to etch fluoride powders, which tests only an order. Over 17 cases, the energy of an atom's whole removal from one flat face in r²SCAN+rVV10 put 28 of 38 like pairs (74%) in the measured order, where the mark was 75% and chance gives 50%. Those cases rest on seven slabs, and no other ligand or sort of surface was tested. With two or more ligands on the atom, one search alone can miss a far lower form. "], "members": [{"member": "1", "note": "[Zr with 1 Cl] → [vacancy] + ZrF₃Cl. It starts from a rebuilt surface, 0.06 eV below the prepared one in r²SCAN+rVV10, in which the Zr atom has 6 F as neighbours. HSE06-D3(BJ), rev-vdW-DF2 and above all RPBE put the prepared surface below the rebuilt one, which shifts their values wherever only one side is rebuilt.", "r²SCAN+rVV10": 2.04, "HSE06-D3(BJ)": 1.5, "rev-vdW-DF2": 1.16, "ωB97M-V": 2.05}, {"member": "2", "note": "[Zr with 2 Cl] → [vacancy] + ZrF₂Cl₂. It starts from a rebuilt surface, 0.06 eV below the prepared one in r²SCAN+rVV10, in which the Zr atom has 6 F as neighbours. HSE06-D3(BJ), rev-vdW-DF2 and above all RPBE put the prepared surface below the rebuilt one, which shifts their values wherever only one side is rebuilt.", "r²SCAN+rVV10": 1.87, "rev-vdW-DF2": 1.2, "RPBE": -0.48, "ωB97M-V": 1.89}, {"member": "3", "note": "[Zr with 3 Cl] → [vacancy] + ZrFCl₃. It starts from a rebuilt surface, 0.06 eV below the prepared one in r²SCAN+rVV10, in which the Zr atom has 6 F as neighbours. HSE06-D3(BJ), rev-vdW-DF2 and above all RPBE put the prepared surface below the rebuilt one, which shifts their values wherever only one side is rebuilt.", "r²SCAN+rVV10": 1.78, "rev-vdW-DF2": 1.18, "RPBE": -0.55, "ωB97M-V": 1.82}, {"member": "4", "note": "[Zr with 4 Cl] → [vacancy] + ZrCl₄. It starts from a rebuilt surface, 0.06 eV below the prepared one in r²SCAN+rVV10, in which the Zr atom has 6 F as neighbours. HSE06-D3(BJ), rev-vdW-DF2 and above all RPBE put the prepared surface below the rebuilt one, which shifts their values wherever only one side is rebuilt. With 4 Cl, the Zr atom has moved 2.0 Å from its place in the rebuilt surface. With 4 Cl, a ligand is mainly bonded to a neighbouring Zr atom.", "r²SCAN+rVV10": 1.55, "HSE06-D3(BJ)": 1.33, "rev-vdW-DF2": 1.02, "ωB97M-V": 1.63}]}, {"quantity": "the energy of the whole removal from this site, in eV", "methods_and_checks": ["A model of a step in thermal atomic layer etching. Materials and reagents are varied systematically, so this pair needn't be a known or workable etch. Each value is the energy of its equation's right side less the left, so a large positive one is a very unfavourable step. What isn't in square brackets is a gas. Each gas is the one written molecule, though some would condense or form dimers, as those of Al and Ga do strongly. Plane-wave PAW DFT, with no zero-point terms. Learned potentials proposed the structures, r²SCAN+rVV10 converged them, and any other method is a single point on those. RPBE has no dispersion term, so can put a state that dispersion binds, as it does a large adsorbed molecule, far too high. This sort missed our check against the temperatures at which chlorosilanes and TiCl₄ begin to etch fluoride powders, which tests only an order. Over 17 cases, the energy of an atom's whole removal from one flat face in r²SCAN+rVV10 put 28 of 38 like pairs (74%) in the measured order, where the mark was 75% and chance gives 50%. Those cases rest on seven slabs, and no other ligand or sort of surface was tested. With two or more ligands on the atom, one search alone can miss a far lower form. "], "members": [{"member": "1", "note": "[surface] + HCl → [vacancy] + ZrF₃Cl + HF. It starts from a rebuilt surface, 0.06 eV below the prepared one in r²SCAN+rVV10, in which the Zr atom has 6 F as neighbours. HSE06-D3(BJ), rev-vdW-DF2 and above all RPBE put the prepared surface below the rebuilt one, which shifts their values wherever only one side is rebuilt.", "r²SCAN+rVV10": 2.29, "HSE06-D3(BJ)": 1.68, "rev-vdW-DF2": 1.44, "ωB97M-V": 2.33}, {"member": "2", "note": "[surface] + 2 HCl → [vacancy] + ZrF₂Cl₂ + 2 HF. It starts from a rebuilt surface, 0.06 eV below the prepared one in r²SCAN+rVV10, in which the Zr atom has 6 F as neighbours. HSE06-D3(BJ), rev-vdW-DF2 and above all RPBE put the prepared surface below the rebuilt one, which shifts their values wherever only one side is rebuilt.", "r²SCAN+rVV10": 2.49, "HSE06-D3(BJ)": 1.83, "rev-vdW-DF2": 1.67, "ωB97M-V": 2.55}, {"member": "3", "note": "[surface] + 3 HCl → [vacancy] + ZrFCl₃ + 3 HF. It starts from a rebuilt surface, 0.06 eV below the prepared one in r²SCAN+rVV10, in which the Zr atom has 6 F as neighbours. HSE06-D3(BJ), rev-vdW-DF2 and above all RPBE put the prepared surface below the rebuilt one, which shifts their values wherever only one side is rebuilt.", "r²SCAN+rVV10": 2.69, "HSE06-D3(BJ)": 1.97, "rev-vdW-DF2": 1.89, "ωB97M-V": 2.78}, {"member": "4", "note": "[surface] + 4 HCl → [vacancy] + ZrCl₄ + 4 HF. It starts from a rebuilt surface, 0.06 eV below the prepared one in r²SCAN+rVV10, in which the Zr atom has 6 F as neighbours. HSE06-D3(BJ), rev-vdW-DF2 and above all RPBE put the prepared surface below the rebuilt one, which shifts their values wherever only one side is rebuilt.", "r²SCAN+rVV10": 2.89, "HSE06-D3(BJ)": 2.09, "rev-vdW-DF2": 2.1, "RPBE": 0.1, "ωB97M-V": 2.99}]}, {"quantity": "the energy of the whole removal from the bulk crystal, in eV", "methods_and_checks": ["A model of a step in thermal atomic layer etching. Materials and reagents are varied systematically, so this pair needn't be a known or workable etch. Each value is the energy of its equation's right side less the left, so a large positive one is a very unfavourable step. What isn't in square brackets is a gas. Each gas is the one written molecule, though some would condense or form dimers, as those of Al and Ga do strongly. Plane-wave PAW DFT, with no zero-point terms. Learned potentials proposed the structures, r²SCAN+rVV10 converged them, and any other method is a single point on those. RPBE has no dispersion term, so can put a state that dispersion binds, as it does a large adsorbed molecule, far too high. This sort missed our check against the temperatures at which chlorosilanes and TiCl₄ begin to etch fluoride powders, which tests only an order. Over 17 cases, the energy of an atom's whole removal from one flat face in r²SCAN+rVV10 put 28 of 38 like pairs (74%) in the measured order, where the mark was 75% and chance gives 50%. Those cases rest on seven slabs, and no other ligand or sort of surface was tested. With two or more ligands on the atom, one search alone can miss a far lower form. "], "members": [{"member": "1", "note": "[Zr's share of the crystal] + HCl → ZrF₃Cl + HF.", "r²SCAN+rVV10": 2.79, "HSE06-D3(BJ)": 2.43, "rev-vdW-DF2": 2.12, "RPBE": 0.61, "ωB97M-V": 2.84}, {"member": "2", "note": "[Zr's share of the crystal] + 2 HCl → ZrF₂Cl₂ + 2 HF.", "r²SCAN+rVV10": 2.98, "HSE06-D3(BJ)": 2.58, "rev-vdW-DF2": 2.35, "RPBE": 0.85, "ωB97M-V": 3.06}, {"member": "3", "note": "[Zr's share of the crystal] + 3 HCl → ZrFCl₃ + 3 HF.", "r²SCAN+rVV10": 3.18, "HSE06-D3(BJ)": 2.72, "rev-vdW-DF2": 2.57, "ωB97M-V": 3.28}, {"member": "4", "note": "[Zr's share of the crystal] + 4 HCl → ZrCl₄ + 4 HF.", "r²SCAN+rVV10": 3.38, "HSE06-D3(BJ)": 2.84, "rev-vdW-DF2": 2.78, "RPBE": 1.34, "ωB97M-V": 3.5}]}, {"quantity": "the energy to take up the last ligand from another reagent, in eV", "methods_and_checks": ["A model of a step in thermal atomic layer etching. Materials and reagents are varied systematically, so this pair needn't be a known or workable etch. Each value is the energy of its equation's right side less the left, so a large positive one is a very unfavourable step. What isn't in square brackets is a gas. Each gas is the one written molecule, though some would condense or form dimers, as those of Al and Ga do strongly. Plane-wave PAW DFT, with no zero-point terms. Learned potentials proposed the structures, r²SCAN+rVV10 converged them, and any other method is a single point on those. RPBE has no dispersion term, so can put a state that dispersion binds, as it does a large adsorbed molecule, far too high. This sort missed our check against the temperatures at which chlorosilanes and TiCl₄ begin to etch fluoride powders, which tests only an order. Over 17 cases, the energy of an atom's whole removal from one flat face in r²SCAN+rVV10 put 28 of 38 like pairs (74%) in the measured order, where the mark was 75% and chance gives 50%. Those cases rest on seven slabs, and no other ligand or sort of surface was tested. With two or more ligands on the atom, one search alone can miss a far lower form. "], "members": [{"member": "1", "note": "[surface] + SiCl₄ → [Zr with 1 Cl] + SiFCl₃. It starts from a rebuilt surface, 0.06 eV below the prepared one in r²SCAN+rVV10, in which the Zr atom has 6 F as neighbours. HSE06-D3(BJ), rev-vdW-DF2 and above all RPBE put the prepared surface below the rebuilt one, which shifts their values wherever only one side is rebuilt.", "HSE06-D3(BJ)": -0.25, "rev-vdW-DF2": -0.2, "RPBE": -0.14}, {"member": "2", "note": "[Zr with 1 Cl] + SiCl₄ → [Zr with 2 Cl] + SiFCl₃. It starts from a rebuilt surface, 0.06 eV below the prepared one in r²SCAN+rVV10, in which the Zr atom has 6 F as neighbours. HSE06-D3(BJ), rev-vdW-DF2 and above all RPBE put the prepared surface below the rebuilt one, which shifts their values wherever only one side is rebuilt.", "RPBE": -0.7, "ωB97M-V": -0.14}, {"member": "3", "note": "[Zr with 2 Cl] + SiCl₄ → [Zr with 3 Cl] + SiFCl₃. It starts from a rebuilt surface, 0.06 eV below the prepared one in r²SCAN+rVV10, in which the Zr atom has 6 F as neighbours. HSE06-D3(BJ), rev-vdW-DF2 and above all RPBE put the prepared surface below the rebuilt one, which shifts their values wherever only one side is rebuilt.", "r²SCAN+rVV10": -0.25, "HSE06-D3(BJ)": -0.3, "rev-vdW-DF2": -0.23, "ωB97M-V": -0.23}, {"member": "4", "note": "[Zr with 3 Cl] + SiCl₄ → [Zr with 4 Cl] + SiFCl₃. It starts from a rebuilt surface, 0.06 eV below the prepared one in r²SCAN+rVV10, in which the Zr atom has 6 F as neighbours. HSE06-D3(BJ), rev-vdW-DF2 and above all RPBE put the prepared surface below the rebuilt one, which shifts their values wherever only one side is rebuilt. With 4 Cl, the Zr atom has moved 2.0 Å from its place in the rebuilt surface. With 4 Cl, a ligand is mainly bonded to a neighbouring Zr atom.", "RPBE": -0.05}]}, {"quantity": "the energy of the whole removal from this site by that reagent, in eV", "methods_and_checks": ["A model of a step in thermal atomic layer etching. Materials and reagents are varied systematically, so this pair needn't be a known or workable etch. Each value is the energy of its equation's right side less the left, so a large positive one is a very unfavourable step. What isn't in square brackets is a gas. Each gas is the one written molecule, though some would condense or form dimers, as those of Al and Ga do strongly. Plane-wave PAW DFT, with no zero-point terms. Learned potentials proposed the structures, r²SCAN+rVV10 converged them, and any other method is a single point on those. RPBE has no dispersion term, so can put a state that dispersion binds, as it does a large adsorbed molecule, far too high. This sort missed our check against the temperatures at which chlorosilanes and TiCl₄ begin to etch fluoride powders, which tests only an order. Over 17 cases, the energy of an atom's whole removal from one flat face in r²SCAN+rVV10 put 28 of 38 like pairs (74%) in the measured order, where the mark was 75% and chance gives 50%. Those cases rest on seven slabs, and no other ligand or sort of surface was tested. With two or more ligands on the atom, one search alone can miss a far lower form. "], "members": [{"member": "1", "note": "[surface] + SiCl₄ → [vacancy] + ZrF₃Cl + SiFCl₃. It starts from a rebuilt surface, 0.06 eV below the prepared one in r²SCAN+rVV10, in which the Zr atom has 6 F as neighbours. HSE06-D3(BJ), rev-vdW-DF2 and above all RPBE put the prepared surface below the rebuilt one, which shifts their values wherever only one side is rebuilt.", "HSE06-D3(BJ)": 1.25, "ωB97M-V": 1.81}, {"member": "2", "note": "[surface] + 2 SiCl₄ → [vacancy] + ZrF₂Cl₂ + 2 SiFCl₃. It starts from a rebuilt surface, 0.06 eV below the prepared one in r²SCAN+rVV10, in which the Zr atom has 6 F as neighbours. HSE06-D3(BJ), rev-vdW-DF2 and above all RPBE put the prepared surface below the rebuilt one, which shifts their values wherever only one side is rebuilt.", "r²SCAN+rVV10": 1.41, "ωB97M-V": 1.51}, {"member": "3", "note": "[surface] + 3 SiCl₄ → [vacancy] + ZrFCl₃ + 3 SiFCl₃. It starts from a rebuilt surface, 0.06 eV below the prepared one in r²SCAN+rVV10, in which the Zr atom has 6 F as neighbours. HSE06-D3(BJ), rev-vdW-DF2 and above all RPBE put the prepared surface below the rebuilt one, which shifts their values wherever only one side is rebuilt.", "r²SCAN+rVV10": 1.06, "ωB97M-V": 1.21}, {"member": "4", "note": "[surface] + 4 SiCl₄ → [vacancy] + ZrCl₄ + 4 SiFCl₃. It starts from a rebuilt surface, 0.06 eV below the prepared one in r²SCAN+rVV10, in which the Zr atom has 6 F as neighbours. HSE06-D3(BJ), rev-vdW-DF2 and above all RPBE put the prepared surface below the rebuilt one, which shifts their values wherever only one side is rebuilt.", "ωB97M-V": 0.91}]}]}